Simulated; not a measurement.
{"formula": "Cu2Sc2O5", "space_group": "Pna2_1", "property": "surface energy and band edges", "of": {"face": "(0 0 1)", "terminations": ["half a plane of O, with Cu at 0.66 Å beneath it as cut", "half a plane of O, with Cu at 0.66 Å beneath it as cut"]}, "method": {"name": "r²SCAN on a slab, with HSE06 for the band edges that are marked so", "program": "dft", "known_error": "Magnets with a gap are untested, and on ten faces of other crystals ionisation energies were on average 0.8 eV too low in r²SCAN and 0.4 eV off in HSE06, and up to 1.7 and 1.1 too low."}, "notes": ["The slab was started in the crystal's magnetic order, and no other was tried at the face.", "The band edges are the crystal's own, and leave out the face's states in the gap, which either side may hold.", "The moments are sizes, for each element's outermost atoms, however deep those lie. Each is within a sphere whose radius is about 0.4 of its atom's shortest bond, so a change in that bond at the face changes the value by that alone.", "The cut leaves half of one plane on each side, and a face that ends in a whole plane can have very different values.", "The slab's two sides end in the same planes, but their atoms may lie differently, so its energy and stress are their means, and any pair of numbers has one for each.", "The slab's atoms weren't shaken in DFT, so any distortion that orders the orbitals at the face may have been missed. In our tests with a U on six faces whose ions have a choice of orbitals, shaking lowered two surface energies, by 12 and 23%.", "The slab is bare and stoichiometric. A learned potential (PET-OMat) chose its cut and starting positions, from which r²SCAN relaxed it, with its middle held. A reconstruction may have been missed.", "The remaining notes are on the crystal's structure and ground state.", "r²SCAN can choose the wrong magnetic order, or give one to a crystal that really has none."], "caution": "The crystal's structure or ground state is in some doubt; see the notes after the results.", "values": {"mean_surface_energy_J_per_m2": 1.26, "ionisation_energy_eV": [6.05, 6.12], "electron_affinity_eV": [4.7, 4.76], "ionisation_energy_hse06_eV": [7.06, 7.14], "electron_affinity_hse06_eV": [3.53, 3.61], "empty_surface_states_below_conduction_bottom_eV": 0.75, "mean_tensile_surface_stress_averaged_over_directions_N_per_m": -0.1, "outer_atoms_move_out_from_slab_middle_A": [{"O": -0.19}, {"O": -0.18}], "moment_within_spheres_of_topmost_atoms_μB": [{"Cu": 0.56}, {"Cu": 0.56}], "their_moment_within_spheres_in_the_crystal_μB": [{"Cu": 0.64}, {"Cu": 0.64}]}, "structure": {"cell": {"a": 10.438, "b": 3.217, "c": 12.016}, "sites": [["Cu", "4a", 0.0095, 0.1559, 0], ["Cu", "4a", 0.2398, 0.3513, 0.1098], ["Sc", "4a", 0.0397, 0.2828, 0.7202], ["Sc", "4a", 0.2105, 0.2831, 0.3901], ["O", "4a", 0.0682, 0.2161, 0.1546], ["O", "4a", 0.0799, 0.7736, 0.3574], ["O", "4a", 0.1247, 0.2101, 0.5549], ["O", "4a", 0.1703, 0.7855, 0.7523], ["O", "4a", 0.1812, 0.2895, 0.9549]], "relaxed_in": "r²SCAN", "starting_structure": "a measured one from the Crystallography Open Database", "slab": {"atoms": 144, "thickness_A": 24.0, "surface_cell": {"a": 6.43, "b": 10.44, "gamma": 90.0}}}, "ground_state": {"method": "r²SCAN", "program": "dft", "energy_above_hull_meV_per_atom": 40, "magnetic_order": "antiferromagnetic"}, "notes_on_the_results": {"notes": ["Relaxing forms new Cu–O bonds of 1.84 Å in place of severed ones.", "The cut breaks 17.9 Cu–O (1.94 to 1.97 Å) and 6.0 Sc–O (2.19 Å) bonds per nm², besides 6.0 Cu–O (2.56 to 2.59 Å) contacts, for the two new faces together.", "The remaining notes are on the crystal's structure and ground state.", "Without a U, the gap in r²SCAN of a compound with moments on an open d shell can be several times too narrow."]}, "run_times": {"this_property": ["The learned potential PET-OMat, first guess at the structure, which DFT may not use (36 atoms): 25 s on 4 vCPUs (Intel Xeon).", "The learned potential PET-OMat, screening and relaxations of candidate slabs, 5 runs: from 13 s (at most 96 atoms) to 5.0 min (at most 200 atoms, 8 faces) on 16 vCPUs, summing to 16 min.", "r²SCAN relaxation in a fixed cell, 5 runs (spin-polarised, cell with vacuum): from 49 s (36 atoms, 10 k-points, 6 steps) to 7.3 min (144 atoms, 12 k-points, 5 steps) on 16 vCPUs (AMD EPYC), summing to 17 min.", "r²SCAN relaxation in a fixed cell (216 atoms, 6 k-points, spin-polarised, cell with vacuum, 5 steps): 8.2 min on 32 vCPUs (AMD EPYC).", "r²SCAN single point, 14 runs (spin-polarised): from 28 s (36 atoms, 10 k-points, cell with vacuum) to 13 min (216 atoms, 9 k-points, cell with vacuum) on 16 vCPUs (AMD EPYC), summing to 43 min.", "r²SCAN single point with band energies, 4 runs (spin-polarised): from 21 s (36 atoms, 24 k-points, bands at 1 k-point) to 27 min (216 atoms, 9 k-points, bands at 14 k-points, cell with vacuum) on 16 vCPUs (AMD EPYC), summing to 41 min.", "HSE06 single point with band energies (36 atoms, 24 k-points, bands at 4 k-points, spin-polarised): 2.3 min on 32 vCPUs (AMD EPYC).", "HSE06 single point, out of memory (144 atoms, 4 k-points, spin-polarised, cell with vacuum): 2.0 min on 16 vCPUs (AMD EPYC).", "HSE06 single point (72 atoms, 6 k-points, spin-polarised, cell with vacuum): 76 min on 32 vCPUs (AMD EPYC).", "HSE06 single point (36 atoms, 10 k-points, spin-polarised, cell with vacuum): 35 min on 16 vCPUs (AMD EPYC).", "Together these used 87 vCPU-hours.", "These runs were for 3 cuts of its faces together."]}}